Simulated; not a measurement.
{"formula": "Sr2MnSi2O7", "space_group": "P-42_1m", "property": "magnetocrystalline anisotropy and orbital moments", "method": {"name": "r²SCAN with spin–orbit coupling, in the projected form, by second variation, without the spins' canting", "program": "dft", "known_error": "On insulators with first-row d³ or high-spin d⁵ ions in our tests, it missed the measured anisotropy by up to 0.35 meV per magnetic atom. On eight of those in the DFT code, second variation missed by up to 0.13 meV, which was half of that crystal's measured value, and gave the wrong sign for one with a tiny anisotropy. r²SCAN has no unique form for spins that can tilt. On 60 random magnets with small cells, in the DFT code but with older PAW data and coarser k-meshes, the spin–orbit part in its multicollinear form, which we trust less, differed from the projected form's by a median of 21%, and had the other sign for 6."}, "notes": ["These values belong to the calculated collinear order, which may well not be the real one, and another order would have others.", "The anisotropy is for 0 K, and includes the dipolar energy.", "An element's sites are numbered as they come in the structure.", "The remaining notes are on the crystal's structure and ground state.", "In our tests on oxides of divalent Mn or Ni, the gap in r²SCAN with a U was mostly too narrow, by up to 1.8 eV.", "r²SCAN+U can choose the wrong magnetic order, or give one to a crystal that really has none."], "caution": "Some of these results are doubtful; see the notes after them.", "structure": {"cell": {"a": 8.143, "c": 5.157}, "sites": [["Sr", "4e", 0.1665, 0.6665, 0.4939], ["Mn", "2a", 0, 0, 0], ["Si", "4e", 0.3632, 0.8632, 0.0616], ["O", "2c", 0, 0.5, 0.8335], ["O", "4e", 0.3601, 0.8601, 0.7511], ["O", "8f", 0.0784, 0.196, 0.7914]], "relaxed_in": "r²SCAN+U (U = 1.7 eV on Mn)", "starting_structure": "a measured one from the Crystallography Open Database"}, "values": {"anisotropy_constant_MJ_per_m3": 0.027, "anisotropy_energy_meV_per_magnetic_atom": 0.028, "easy_axis": "c", "direction_is_clear_of_the_known_error": false}, "measured": ["The measured direction of the moments is in the basal plane, at 1.7 K, by neutron diffraction, on a powder (Nambu et al., arXiv:2410.04042, 2024).", "A measured direction is that of the real order, which may not be the calculated one, and can change with temperature."], "ground_state": {"method": "r²SCAN+U", "program": "dft", "energy_above_hull_meV_per_atom": 0, "magnetic_order": "antiferromagnetic"}, "notes_on_the_results": {"notes": ["In the calculated order, spins are parallel out to 5.16 Å, and opposed in all of the Mn–Mn pairs at 5.76 Å and in all at 7.73 Å. The real crystal's pattern can be another.", "Spin–orbit coupling is added to the collinear state by second variation. In r²SCAN the spin moments within atomic spheres are Mn ±4.02, O3 ±0.04 μB. This calculation leaves out the U, so its moments and gap differ from the ground state's. Without spin–orbit coupling, and on a rough k-mesh, the gap is about 2.8 eV.", "The easy axis comes out as c. Spins at right angles to it, along a, cost 0.0283 meV per magnetic atom more, so K = 0.0265 MJ/m³. K is less than semilocal functionals usually miss by in an insulator, so which direction is easier isn't settled.", "In meV per magnetic atom, the energy along a less that along c is made of −0.0052 from spin–orbit coupling in second variation and +0.0335 from the dipolar fields between the atoms (without a sample's shape). Half the change in each element's spin–orbit energy is Sr −0.0022, Mn −0.0099, Si +0.0009, O +0.0055. That splits what two elements cause together equally between them, and would add up to the first part if second order were exact.", "Orbital moments projected on orthogonalised (Löwdin) atomic orbitals are all under 0.002 μB.", "The dipolar part is summed over the spin density of the run without spin–orbit coupling. It leaves out each atom's field on itself, taking an atom to be all the points that lie nearest to it. With touching spheres as the atoms, it would be +0.0425 meV per magnetic atom, in place of +0.0335.", "In its projected form, r²SCAN sees the spin density only along the direction that is being tested, so a tilt of the spins away from that direction has no exchange field. Symmetry lets the spins cant when they lie along some of these directions. The projected form leaves out the energy of that canting, which can exceed the whole anisotropy, and reverse its sign. Second variation in the multicollinear form, which includes canting but can also give an ion a false anisotropy, above all one of spin ½, would make the whole energy along a less that along c +0.0225 meV per magnetic atom, in place of +0.0283.", "The finest k-mesh has 360 points, with a smearing of 0.05 eV. The directions are compared by their free energies at that smearing. The PAW data and the cutoff, of 594 eV, are the defaults of the DFT code."]}, "run_times": {"this_property": ["r²SCAN single point (24 atoms, 45 k-points, spin-polarised): 37 s on 4 vCPUs (Intel Xeon).", "NumPy and SciPy, dipolar sum over the spin density: 26 s on 4 vCPUs (Intel Xeon).", "r²SCAN single point with force-theorem magnetic anisotropy, continued from the converged state, 2 runs (24 atoms, 45 k-points, 360-point k-mesh for the non-self-consistent bands, spin-polarised): 5.2 to 5.8 min each on 4 vCPUs (Intel Xeon).", "Together these used 48 vCPU-minutes."]}}